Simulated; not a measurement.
{"formula": "Mn2FeSe4", "space_group": "C2/m", "property": "orbital make-up of the electronic states", "method": {"name": "r²SCAN, with Löwdin's projections of the states", "program": "our DFT code", "known_error": "In our tests on 61 crystals, our DFT code and VASP agreed within 0.05 eV on a centre and 1 point on a share nine times in ten, but another choice of orbitals often changes a share by 10 to 60% of itself, and typically moves a centre by 0.1 eV, or by 0.3 for an early metal's d and 0.7 for a metal's p."}, "notes": ["Our DFT code projects the states on free atoms' orbitals, made orthogonal by Löwdin's method, and our own script averages over energy, so counts and shares are approximate.", "A shell's centre is the mean energy of the middle 80% of its filled states, over all its element's atoms, and its marks are the means around their 10% and 90% points. Its count includes its share of the bonds, so a formally empty shell has one too.", "Energies are from the Fermi level, and states are counted down to −12 eV, or −17 for Se 4p. A shell may have gaps between its marks, so its centre is a mean and needn't be a level. Weight in a distant band can pull a mark far out, and the centre too.", "Densities of states are of both spins, and are converged to about 5%, except beside narrow peaks and in dips. Those at the Fermi level are averaged over about 0.1 eV, so beside a steep edge they take in its tail.", "The rest of the states lies in shells that aren't named, such as most elements' outer s, or in no orbital, as between the atoms. Most metals' empty p shells aren't projected on, so their neighbours' counts and shares take in part of that weight.", "These states are calculated without spin–orbit coupling, which would split Se 4p.", "The remaining notes are on the crystal's structure and ground state.", "Without a U, r²SCAN can turn an insulating sulfide or selenide with moments into a metal, as r²SCAN did GaV₄S₈ in our tests, though most such metals had no gap in HSE06 either.", "r²SCAN can give a metal moments that are too large, or that the real one lacks, and can choose the wrong order."], "caution": "The crystal's structure or ground state is in some doubt; see the notes after the results.", "values": {"filled_shells": {"Mn 3d": {"electrons_per_atom": 5.3, "centre_eV": -3.37, "lower_mark_eV": -4.7, "upper_mark_eV": -1.5}, "Fe 3d": {"electrons_per_atom": 6.3, "centre_eV": -3.93, "lower_mark_eV": -5.4, "upper_mark_eV": -1.0}, "Se 4p": {"electrons_per_atom": 4.8, "centre_eV": -3.34, "lower_mark_eV": -5.6, "upper_mark_eV": -1.0}}, "states_at_the_fermi_level_per_eV_per_atom": 0.29, "mean_states_per_eV_per_atom_in_ranges_from_the_fermi_level": {"−1.5 to 0 eV": 0.52, "−0.3 to 0 eV": 0.31, "0 to 0.3 eV": 0.35, "0 to 1.5 eV": 0.51}, "shares_at_the_fermi_level_percent": {"Se 4p": 52, "Fe 3d": 25, "Mn 3d": 18, "the rest": 5}, "states_at_the_fermi_level_per_eV_per_atom_of_its_element": {"Mn 3d": 0.19, "Fe 3d": 0.52, "Se 4p": 0.27}}, "structure": {"cell": {"a": 13.262, "b": 3.683, "c": 6.431, "beta": 117.51}, "sites": [["Mn", "4i", 0.2625, 0, 0.2831], ["Fe", "2a", 0, 0, 0], ["Se", "4i", 0.1161, 0, 0.4424], ["Se", "4i", 0.3684, 0, 0.0273]], "relaxed_in": "r²SCAN", "starting_structure": "a calculated one from the Alexandria database"}, "ground_state": {"method": "r²SCAN", "program": "our DFT code", "energy_above_hull_meV_per_atom": 36, "magnetic_order": "ferrimagnetic"}, "notes_on_the_results": {"notes": ["Within 1.5 eV of the Fermi level the density of states, per eV and atom and averaged over about 0.1 eV, is highest (0.87) at +0.95 eV. Within 1.5 eV of the Fermi level it is lowest (0.29) at −0.05 eV.", "The remaining notes are on the crystal's structure and ground state.", "The crystal lies 36 meV per atom above another structure of this formula, one from our own calculations in space group Fd-3m."]}, "run_times": {"this_property": ["Our DFT code, r²SCAN single point with density of states (7 atoms, 600 k-points, 4,332-point k-mesh for the density of states, spin-polarised): 2.1 min on 16 vCPUs (Intel Xeon)."]}}